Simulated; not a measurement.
{"formula": "Cd3O2S", "space_group": "Cc", "property": "Bader charges", "method": {"name": "r²SCAN, with Bader's analysis of the density", "program": "our DFT code", "known_error": "In our tests on over 100 crystals, our DFT code's and VASP's mean charges of an element differed by 0.01 e in the median, and by about 0.3 e at most, in perchlorates, where our DFT code's match a calculation with all the electrons."}, "notes": ["Sites are numbered by element in the order of the structure's list, and are given only where an element's atoms differ by 0.05 e or more.", "A Bader charge is not an oxidation state: in a salt it's usually smaller, and in an alloy it also counts how the atoms share the space.", "Our own script averages the atoms' charges, and gives any maximum of the density on a bond between two like atoms of a non-metal or metalloid to those atoms.", "The remaining notes are on the crystal's structure and ground state.", "The gap of an oxide of Zn, Cd, In or tetravalent Sn in r²SCAN is often half the real one."], "structure": {"cell": {"a": 6.493, "b": 11.371, "c": 6.449, "beta": 108.76}, "sites": [["Cd", "4a", 0, 0.0804, 0], ["Cd", "4a", 0.0561, 0.2263, 0.5059], ["Cd", "4a", 0.0568, 0.3956, 0.0427], ["O", "4a", 0.4116, 0.2587, 0.6427], ["O", "4a", 0.4101, 0.4185, 0.1387], ["S", "4a", 0.4112, 0.0903, 0.1324]], "relaxed_in": "r²SCAN", "starting_structure": "a calculated one from the Alexandria database"}, "values": {"mean_charges_e": {"Cd": 1.12, "O": -1.2, "S": -0.94}, "charges_of_unlike_sites_e": {"Cd1": 1.14, "Cd2": 1.15, "Cd3": 1.06}, "mean_basin_volumes_Å3": {"Cd": 18.4, "O": 15.0, "S": 27.7}}, "ground_state": {"method": "r²SCAN", "program": "our DFT code", "energy_above_hull_meV_per_atom": 88, "magnetic_order": "none"}, "run_times": {"this_property": ["Our DFT code, r²SCAN single point with Bader charges (12 atoms, 192 k-points): 32 s on 4 vCPUs (AMD EPYC)."]}}